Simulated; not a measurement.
{"material": "amorphous SiO₂/largely crystalline HfO₂ with an oxide layer of 50% La and 50% U", "family": "dipole layers between amorphous silica and largely crystalline hafnia", "design": {"dopant": "U", "codopant": "La", "share": 50}, "added_cations_1e14_per_cm2": {"La": 3.63, "U": 3.63}, "method": "Learned potentials made this structure. NEP89 quenched the two films, and PET-MAD relaxed them, and then, with every mass set to 25 u, melted the middle of the stack at 5000 K, held it at 3200 K for 4.5 ps, cooled it to 1400 K in 9 ps and then to 100 K, and relaxed it. r²SCAN at 500 eV (PAW, Γ point, dipole correction) then relaxed it for up to 12 steps, towards 0.12 eV/Å. Atoms tagged 0 stayed where the potentials put them, and those tagged 2 moved as one body. The undoped stacks' and crystalline oxides' values were calculated beforehand in the DFT code, with the same PAW files. A threshold shift is the vacuum step of a blank, which is the same stack with a layer of HfO₂, less this stack's.", "check_against_measurements": "This method missed its check: for six elements, differences between mean shifts were 0.32 V off, where 0.25 was allowed and predicting no change gives 0.44. That supports a large change's direction, and not its size. The other quantities are unchecked. No measured shift was compared for U.", "limits": "There is no silicon channel, gate metal or fixed charge, and the layer was put at the interface by hand. The potentials have no explicit long-range electrostatics. PET-MAD's energies favour large dipoles more than r²SCAN's do, so it probably exaggerates differences between layers. The slab's free faces can set its gap. The melt's height is fixed by an assumed volume for each oxide, which the added thickness mostly repeats.", "note": "This is one small glass. Its step scatters from glass to glass by 0.6 to 1.2 V, depending on the layer, so only the mean of many is a prediction. A state's shares are as the DFT code divides it among the atoms, and another division would give other shares.", "zero_of_the_shifts": "The blank only adds HfO₂ to HfO₂, which should shift nothing, yet its vacuum step lies 0.26 ± 0.05 V from that of the stack with no layer, for an unknown cause. So the zero of these shifts is unsure by about that much, and those from the blank were mostly more negative than the measured ones.", "threshold_shift_of_all_cells_V": {"mean": -0.339, "standard_error": 0.064, "cells": 125, "mean_from_the_stack_with_no_layer": -0.081}, "r2SCAN": {"vacuum_step_hafnia_less_silica_eV": -1.653, "slab_gap_eV": 1.693, "highest_filled_state_shares": {"Si": 0.0, "O": 0.94, "Hf": 0.02, "La": 0.02, "U": 0.02}, "lowest_empty_state_shares": {"Si": 0.0, "O": 0.1, "Hf": 0.0, "La": 0.0, "U": 0.89}, "threshold_shift_V": 0.037, "largest_force_left_eV_per_angstrom": 0.854, "dopants": {"La": {"effective_coordination_number": 5.59, "oxygen_bond_angstrom": 2.467, "share_of_its_oxygens_on_Si": 0.26, "share_of_its_oxygens_on_Hf": 0.47}, "U": {"effective_coordination_number": 4.56, "oxygen_bond_angstrom": 2.048, "share_of_its_oxygens_on_Si": 0.25, "share_of_its_oxygens_on_Hf": 0.55}}, "Si_O_Si_bridges": 44, "oxygens_on_one_Si": 8, "O_O_bonds": 0}, "structure_from_the_learned_potentials": {"cell_angstrom": [10.5, 10.5, 30.0], "elements": "Si O Si O O O O O O Si O O O O Si Si O Si O Si O O O O Si O Si Si O O Si O O Si Si Si O O O Si O Si O O O Si Si Si Si O O O O O O O O O O O Si Si O O Si O O Si O O O O Hf O O O O O O O O O O O Hf Hf Hf O Hf O O O O O Hf Hf O O Hf O Hf O O O Hf O O O O Hf Hf O O Hf O O O O Hf Hf O O Hf Hf O O Hf O O Hf O O O Hf Hf O O O Hf O Hf O Hf O O O O La O O U U O La O O U O O U O O O O O La O La O O", "tags": "11101010110010101110000110000110000010011010110111100110111000100001110011112122211211121222111221212222121122212221211121121112211112211221222211111111111111111111111111", "positions_angstrom": [[6.482, 9.701, 11.045], [10.364, 1.007, 10.323], [3.228, 9.462, 11.792], [9.895, 1.526, 6.258], [6.35, 2.887, 12.47], [2.95, 8.216, 5.536], [10.071, 6.418, 18.76], [3.954, 6.67, 8.961], [8.691, 1.735, 12.37], [10.023, 0.957, 11.908], [7.539, 0.433, 5.489], [5.524, 9.154, 5.461], [0.621, 6.858, 12.035], [8.316, 4.594, 7.901], [1.663, 7.261, 13.258], [4.426, 3.384, 8.784], [2.894, 0.523, 11.726], [7.229, 4.22, 9.071], [1.899, 2.545, 10.54], [0.412, 2.685, 6.801], [1.203, 8.597, 7.447], [1.874, 0.763, 8.425], [1.94, 2.366, 6.384], [7.222, 5.367, 10.215], [8.409, 5.515, 11.291], [10.326, 4.081, 6.236], [7.068, 9.426, 5.931], [8.041, 10.284, 8.531], [0.317, 2.795, 8.43], [5.674, 8.608, 10.089], [2.23, 1.959, 12.042], [9.375, 7.399, 7.481], [2.1, 6.208, 7.03], [9.219, 7.242, 5.864], [4.06, 9.236, 6.19], [2.875, 1.327, 7.235], [0.77, 1.58, 12.742], [3.12, 4.274, 8.455], [8.546, 5.795, 5.539], [7.9, 2.998, 13.068], [7.109, 9.299, 12.515], [1.636, 7.568, 6.257], [2.762, 6.165, 13.57], [5.764, 4.244, 8.43], [7.279, 2.837, 9.98], [6.052, 2.312, 10.958], [8.265, 1.59, 6.366], [4.31, 8.255, 9.25], [0.376, 6.555, 10.466], [4.682, 2.954, 10.342], [7.793, 9.998, 10.076], [0.289, 7.352, 5.331], [3.415, 0.221, 6.192], [9.774, 5.381, 10.428], [3.173, 8.846, 10.276], [9.588, 9.929, 8.195], [8.421, 4.431, 12.483], [5.838, 0.714, 11.021], [9.835, 9.842, 12.201], [7.849, 1.303, 7.945], [10.303, 8.498, 8.245], [2.657, 5.803, 8.505], [1.617, 5.944, 9.696], [7.112, 9.356, 7.563], [8.732, 4.411, 6.358], [4.313, 8.902, 7.742], [8.168, 8.371, 5.33], [1.01, 1.75, 9.442], [4.649, 9.309, 12.538], [10.466, 7.957, 9.758], [4.19, 2.051, 7.881], [7.878, 3.098, 5.865], [7.823, 9.812, 19.446], [3.374, 2.596, 15.948], [1.972, 3.005, 18.236], [0.664, 0.64, 20.976], [0.684, 4.24, 24.669], [8.359, 7.032, 11.812], [4.186, 4.241, 24.67], [0.685, 9.49, 24.67], [9.437, 1.831, 22.66], [4.86, 8.858, 17.731], [4.814, 2.036, 18.234], [7.685, 9.489, 24.669], [0.615, 9.784, 19.26], [2.615, 6.745, 20.535], [9.522, 2.023, 20.464], [4.187, 9.489, 24.67], [4.065, 9.622, 19.521], [5.936, 9.807, 22.85], [5.934, 1.834, 22.66], [9.437, 9.806, 22.849], [9.526, 8.84, 20.239], [0.743, 3.208, 20.548], [5.202, 1.703, 16.226], [2.435, 8.339, 24.24], [4.182, 7.049, 24.607], [2.368, 0.458, 18.885], [9.436, 3.09, 24.242], [8.054, 2.958, 14.65], [4.186, 5.674, 23.14], [7.688, 4.24, 24.67], [7.688, 7.048, 24.61], [4.187, 1.8, 24.617], [9.336, 6.888, 20.518], [2.435, 4.558, 22.851], [5.639, 3.725, 16.276], [5.193, 7.682, 15.358], [9.436, 4.554, 22.847], [5.936, 3.089, 24.243], [9.436, 8.338, 24.241], [7.709, 1.024, 20.891], [0.686, 7.048, 24.614], [4.187, 0.427, 23.144], [2.43, 7.085, 22.656], [2.097, 8.552, 19.848], [0.686, 1.799, 24.616], [2.372, 5.467, 18.997], [5.937, 6.134, 20.243], [5.36, 9.557, 14.406], [2.438, 1.837, 22.662], [7.187, 1.48, 17.122], [0.483, 4.491, 18.737], [2.436, 3.091, 24.244], [4.017, 0.622, 20.977], [0.663, 6.048, 21.032], [2.311, 1.961, 20.4], [5.937, 4.557, 22.852], [5.937, 7.082, 22.658], [5.653, 2.076, 20.227], [7.782, 5.749, 21.044], [8.562, 7.055, 14.469], [7.676, 6.423, 16.815], [7.687, 0.424, 23.142], [0.685, 5.676, 23.14], [9.206, 3.455, 19.062], [7.157, 7.766, 19.481], [7.686, 1.798, 24.612], [0.687, 0.426, 23.143], [10.336, 4.752, 16.865], [7.688, 5.673, 23.14], [9.439, 7.082, 22.658], [5.936, 8.339, 24.24], [2.437, 9.81, 22.853], [5.317, 5.966, 18.323], [4.186, 5.58, 21.086], [8.112, 9.286, 17.569], [3.982, 4.442, 14.323], [0.652, 9.382, 17.347], [3.045, 2.918, 12.994], [9.038, 8.347, 13.255], [3.904, 4.111, 17.999], [9.589, 9.774, 14.843], [8.151, 3.84, 16.825], [4.477, 7.88, 20.308], [3.862, 3.15, 20.215], [6.264, 7.68, 17.112], [9.838, 1.565, 16.318], [0.599, 7.571, 14.437], [8.321, 0.378, 15.903], [2.187, 8.716, 12.763], [5.926, 0.007, 19.437], [4.045, 0.024, 15.614], [3.313, 5.166, 16.567], [7.138, 9.162, 15.371], [10.129, 7.268, 16.542], [9.483, 0.621, 19.013], [1.77, 1.054, 16.506], [6.31, 0.874, 14.712], [6.256, 3.895, 19.792]]}, "structure_after_r2SCAN": {"cell_angstrom": [10.5, 10.5, 30.0], "elements": "Si O Si O O O O O O Si O O O O Si Si O Si O Si O O O O Si O Si Si O O Si O O Si Si Si O O O Si O Si O O O Si Si Si Si O O O O O O O O O O O Si Si O O Si O O Si O O O O Hf O O O O O O O O O O O Hf Hf Hf O Hf O O O O O Hf Hf O O Hf O Hf O O O Hf O O O O Hf Hf O O Hf O O O O Hf Hf O O Hf Hf O O Hf O O Hf O O O Hf Hf O O O Hf O Hf O Hf O O O O La O O U U O La O O U O O U O O O O O La O La O O", "tags": "11101010110010101110000110000110000010011010110111100110111000100001110011112122211211121222111221212222121122212221211121121112211112211221222211111111111111111111111111", "positions_angstrom": [[6.414, 9.709, 10.966], [10.369, 0.987, 10.311], [3.253, 9.528, 11.673], [9.895, 1.526, 6.258], [6.367, 2.794, 12.445], [2.95, 8.216, 5.536], [9.782, 6.664, 18.633], [3.954, 6.67, 8.961], [8.77, 1.789, 12.359], [10.019, 0.894, 11.884], [7.539, 0.433, 5.489], [5.524, 9.154, 5.461], [0.661, 6.971, 12.042], [8.316, 4.594, 7.901], [1.592, 7.486, 13.283], [4.426, 3.384, 8.784], [3.003, 0.603, 11.611], [7.23, 4.241, 9.07], [1.831, 2.583, 10.52], [0.412, 2.685, 6.801], [1.203, 8.597, 7.447], [1.874, 0.763, 8.425], [1.94, 2.366, 6.384], [7.233, 5.385, 10.216], [8.374, 5.569, 11.337], [10.326, 4.081, 6.236], [7.068, 9.426, 5.931], [8.041, 10.284, 8.531], [0.317, 2.795, 8.43], [5.68, 8.57, 10.025], [2.236, 1.973, 11.968], [9.375, 7.399, 7.481], [2.1, 6.208, 7.03], [9.219, 7.242, 5.864], [4.06, 9.236, 6.19], [2.875, 1.327, 7.235], [0.844, 1.399, 12.744], [3.12, 4.274, 8.455], [8.546, 5.795, 5.539], [7.89, 2.999, 13.048], [7.059, 9.4, 12.462], [1.636, 7.568, 6.257], [2.544, 6.369, 13.862], [5.764, 4.244, 8.43], [7.286, 2.853, 9.969], [6.05, 2.311, 10.913], [8.265, 1.59, 6.366], [4.303, 8.243, 9.218], [0.391, 6.596, 10.491], [4.672, 2.976, 10.345], [7.776, 9.992, 10.069], [0.289, 7.352, 5.331], [3.415, 0.221, 6.192], [9.776, 5.436, 10.544], [3.144, 8.862, 10.2], [9.588, 9.929, 8.195], [8.346, 4.474, 12.53], [5.794, 0.722, 10.889], [9.76, 9.793, 12.098], [7.849, 1.303, 7.945], [10.303, 8.498, 8.245], [2.657, 5.803, 8.505], [1.604, 5.953, 9.69], [7.112, 9.356, 7.563], [8.732, 4.411, 6.358], [4.313, 8.902, 7.742], [8.168, 8.371, 5.33], [0.991, 1.739, 9.421], [4.716, 9.31, 12.314], [10.463, 7.974, 9.759], [4.19, 2.051, 7.881], [7.878, 3.098, 5.865], [7.819, 10.231, 19.201], [3.03, 2.441, 15.738], [2.161, 3.552, 18.453], [0.572, 1.032, 20.78], [0.519, 4.611, 24.469], [8.249, 7.08, 11.876], [4.021, 4.611, 24.469], [0.52, 9.86, 24.47], [9.272, 2.202, 22.46], [4.938, 9.247, 17.494], [4.54, 1.731, 18.205], [7.521, 9.859, 24.469], [0.53, 10.233, 18.852], [2.422, 7.263, 20.34], [9.463, 2.385, 20.321], [4.022, 9.86, 24.47], [3.885, 10.153, 19.146], [5.771, 10.177, 22.65], [5.769, 2.204, 22.46], [9.272, 10.177, 22.649], [9.539, 9.24, 19.954], [0.637, 3.593, 20.469], [4.856, 1.713, 16.199], [2.27, 8.709, 24.04], [4.017, 7.42, 24.407], [2.169, 0.905, 18.675], [9.272, 3.46, 24.042], [8.012, 2.896, 14.645], [4.021, 6.045, 22.939], [7.523, 4.61, 24.47], [7.523, 7.418, 24.41], [4.022, 2.17, 24.417], [9.119, 7.329, 20.334], [2.27, 4.929, 22.651], [5.426, 3.614, 16.09], [5.164, 7.799, 15.264], [9.272, 4.924, 22.647], [5.771, 3.46, 24.043], [9.272, 8.709, 24.041], [7.59, 1.446, 20.686], [0.521, 7.418, 24.414], [4.022, 0.798, 22.944], [2.265, 7.455, 22.456], [2.012, 8.978, 19.408], [0.522, 2.169, 24.416], [2.178, 6.075, 18.805], [5.744, 7.091, 20.309], [5.383, 9.556, 14.202], [2.273, 2.207, 22.462], [7.12, 1.64, 17.092], [0.444, 4.893, 18.763], [2.271, 3.462, 24.044], [3.869, 0.968, 20.77], [0.501, 6.452, 20.828], [2.214, 2.33, 20.199], [5.772, 4.927, 22.652], [5.772, 7.453, 22.458], [5.622, 2.103, 20.059], [7.521, 6.154, 20.859], [8.687, 6.972, 14.428], [7.578, 6.558, 16.718], [7.522, 0.795, 22.942], [0.52, 6.047, 22.94], [9.083, 3.834, 19.007], [7.204, 8.268, 19.465], [7.521, 2.168, 24.412], [0.522, 0.797, 22.943], [10.38, 4.962, 16.844], [7.523, 6.044, 22.94], [9.274, 7.452, 22.458], [5.771, 8.71, 24.04], [2.272, 10.181, 22.653], [5.361, 6.462, 18.414], [4.03, 6.053, 20.829], [7.971, 9.535, 17.347], [3.67, 4.433, 14.497], [0.576, 9.588, 16.997], [2.954, 2.982, 12.925], [8.882, 8.437, 13.314], [4.075, 4.492, 18.322], [9.514, 10.268, 14.547], [7.96, 4.003, 16.942], [4.288, 8.515, 20.253], [3.964, 3.468, 20.23], [6.273, 7.923, 16.963], [9.807, 1.692, 16.221], [0.5, 8.074, 14.342], [8.209, 0.699, 15.711], [2.253, 8.88, 12.748], [5.89, 0.136, 19.511], [3.853, -0.017, 15.166], [3.542, 5.33, 16.765], [7.271, 9.093, 15.026], [10.167, 7.279, 16.437], [9.395, 1.041, 18.801], [1.52, 0.669, 15.333], [6.209, 0.851, 14.799], [6.064, 3.772, 18.939]]}, "run_times": ["melt and quench of 2 cells with the learned potential PET-MAD, 64 runs (170 atoms): 2,102 to 7,234 s each on 4 vCPUs (AMD EPYC, Intel Xeon).", "r²SCAN relaxation, 128 runs (170 atoms): 391 to 4,549 s each on 16 vCPUs (AMD EPYC, Intel Xeon).", "HSE06 single point, 4 runs (170 atoms): 601 to 2,364 s each on 16 vCPUs (AMD EPYC, Intel Xeon)."]}